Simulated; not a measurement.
{"formula": "DyRhZn", "space_group": "Pnma", "property": "Bader charges", "method": {"name": "r²SCAN, with Bader's analysis of the density", "program": "our DFT code", "known_error": "In our tests on ten compounds of lanthanides with 4f in the core, our DFT code's charge on the lanthanide was 0.03 to 0.08 e higher than VASP's, and no other element's differed by more."}, "notes": ["A Bader charge is not an oxidation state: in a salt it's usually smaller, and in an alloy it also counts how the atoms share the space.", "Our own script averages the atoms' charges, and gives any maximum of the density on a bond between two like atoms of a non-metal or metalloid to those atoms.", "Electrons between the atoms, as in an electride, count as an atom's unless the density has a maximum there.", "The remaining notes are on the crystal's structure and ground state.", "Dy is calculated as trivalent, with its 4f electrons held in the core, so their moment and levels are left out. Its PAW file is pslibrary's, regenerated with an added f projector that was set by agreement with VASP."], "structure": {"cell": {"a": 6.906, "b": 3.984, "c": 8.044}, "sites": [["Dy", "4c", 0.04, 0.25, 0.1844], ["Rh", "4c", 0.2549, 0.25, 0.8771], ["Zn", "4c", 0.1348, 0.25, 0.5634]], "relaxed_in": "r²SCAN", "starting_structure": "a calculated one from the Materials Project"}, "values": {"mean_charges_e": {"Dy": 1.52, "Rh": -1.44, "Zn": -0.08}, "mean_basin_volumes_Å3": {"Dy": 16.4, "Rh": 23.4, "Zn": 15.6}}, "ground_state": {"method": "r²SCAN", "program": "our DFT code", "energy_above_hull_meV_per_atom": 0, "magnetic_order_without_4f_moments": "none"}, "run_times": {"this_property": ["Our DFT code, r²SCAN single point with Bader charges (12 atoms, 360 k-points): 57 s on 4 vCPUs (AMD EPYC)."]}}